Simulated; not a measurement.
{"formula": "HfMo2O8", "space_group": "P-3m1", "property": "phonon spectrum", "method": {"name": "harmonic phonons by finite displacements in r²SCAN+rVV10", "program": "Our DFT code for the forces and phonopy 4.13 for the dynamical matrices, with our own scripts for the force constants, their interpolation and the sums", "known_error": "In our tests of r²SCAN, 11 of 136 crystals with a measured structure had an imaginary mode, and in 7 crystals whose lowest mode was at 20i to 73i cm⁻¹, VASP's lay within 9 cm⁻¹ of it. Those tests had phonopy's usual interpolation, and not this one, which hasn't been tested against measurement. It's least sure for the softest sound waves, which it can make too stiff or too soft, above all in layers, chains or molecules."}, "notes": ["The force constants are from frozen waves at 4 distinct wavevectors, on a superlattice that is at least 11 Å across.", "The LO–TO splitting is from Born charges and ε∞ found by perturbation theory in our DFT code with r²SCAN.", "The zone's boundary is listed only where a wave doubles the cell.", "A negative frequency is an imaginary one.", "The values leave out spin–orbit coupling.", "The remaining notes are on the crystal's structure and ground state.", "In a wide-gap oxide of Ti, V, Nb, Ta, Mo or W, the gap in r²SCAN+rVV10 is typically 0 to 15% below the measured edge of absorption, by our tests."], "caution": "Some of these results are doubtful; see the notes after them.", "values": {"has_imaginary_modes": true, "most_imaginary_frequency_cm-1": -20, "most_imaginary_at": "L", "highest_frequency_cm-1": 1032, "optical_frequencies_at_gamma_cm-1": [13, 13, 102, 134, 134, 165, 171, 171, 177, 185, 185, 202, 290, 290, 303, 329, 329, 348, 348, 348, 366, 366, 769, 769, 791, 791, 896, 963, 1004, 1026], "frequencies_at_zone_boundary_cm-1": {"L": [-20, 56, 64, 82, 119, 127, 140, 153, 163, 179, 188, 194, 198, 214, 216, 254, 270, 282, 286, 308, 334, 346, 354, 376, 378, 769, 781, 798, 908, 919, 1002, 1007, 1023], "A": [35, 45, 45, 59, 59, 102, 130, 130, 159, 165, 167, 167, 202, 202, 210, 266, 266, 311, 311, 339, 348, 359, 359, 374, 374, 770, 770, 791, 791, 950, 997, 1018, 1029], "M": [41, 55, 59, 91, 94, 116, 148, 157, 172, 176, 184, 202, 203, 220, 222, 263, 271, 289, 290, 326, 335, 337, 342, 372, 392, 773, 773, 795, 922, 928, 998, 1001, 1032]}, "dispersion_cm-1": {"(ζ, 0, 0)": {"ζ = 0": [0, 0, 0, 13, 13, 102, 134, 137, 165, 171, 171, 177, 185, 202, 246, 290, 299, 303, 329, 329, 348, 348, 353, 366, 366, 769, 791, 791, 896, 963, 987, 1004, 1026], "ζ = 1/12*": [-12, -5, 23, 26, 36, 102, 136, 139, 165, 169, 173, 176, 186, 202, 246, 288, 298, 301, 327, 329, 342, 347, 356, 367, 368, 770, 790, 792, 898, 960, 988, 1004, 1027], "ζ = 1/4*": [18, 32, 49, 71, 81, 100, 150, 153, 161, 166, 173, 187, 194, 203, 240, 280, 285, 297, 315, 327, 337, 342, 349, 369, 380, 771, 782, 793, 906, 948, 992, 1003, 1030], "ζ = 1/2": [41, 55, 59, 91, 94, 116, 148, 157, 172, 176, 184, 202, 203, 220, 222, 263, 271, 289, 290, 326, 335, 337, 342, 372, 392, 773, 773, 795, 922, 928, 998, 1001, 1032]}, "(ζ, ζ, 0)": {"ζ = 0": [0, 0, 0, 13, 13, 102, 134, 137, 165, 171, 171, 177, 185, 202, 246, 290, 299, 303, 329, 329, 348, 348, 353, 366, 366, 769, 791, 791, 896, 963, 987, 1004, 1026], "ζ = 1/24*": [-11, 8, 10, 29, 31, 102, 136, 138, 165, 170, 172, 176, 186, 202, 246, 289, 299, 302, 328, 329, 343, 347, 356, 365, 368, 769, 791, 791, 897, 961, 987, 1004, 1027], "ζ = 1/3*": [47, 80, 80, 93, 93, 116, 160, 160, 165, 173, 203, 204, 204, 217, 217, 258, 269, 269, 297, 310, 331, 331, 363, 363, 401, 777, 780, 780, 926, 926, 1001, 1001, 1031], "ζ = 1/2": [41, 55, 59, 91, 94, 116, 148, 157, 172, 176, 184, 202, 203, 220, 222, 263, 271, 289, 290, 326, 335, 337, 342, 372, 392, 773, 773, 795, 922, 928, 998, 1001, 1032]}, "(0, 0, ζ)": {"ζ = 0": [0, 0, 0, 13, 13, 102, 134, 134, 165, 171, 171, 177, 185, 185, 213, 290, 290, 329, 329, 344, 348, 348, 348, 366, 366, 769, 769, 791, 791, 963, 990, 1019, 1026], "ζ = 1/12*": [-9, -9, 10, 24, 24, 102, 134, 134, 165, 169, 169, 175, 187, 187, 213, 288, 288, 328, 328, 344, 348, 348, 348, 367, 367, 769, 769, 791, 791, 961, 990, 1018, 1027], "ζ = 1/4*": [22, 22, 27, 47, 47, 102, 134, 134, 164, 164, 165, 167, 196, 196, 212, 277, 277, 320, 320, 342, 348, 354, 354, 371, 371, 770, 770, 791, 791, 955, 993, 1018, 1028], "ζ = 1/2": [35, 45, 45, 59, 59, 102, 130, 130, 159, 165, 167, 167, 202, 202, 210, 266, 266, 311, 311, 339, 348, 359, 359, 374, 374, 770, 770, 791, 791, 950, 997, 1018, 1029]}}, "density_of_states": {"bin_width_cm-1": 100, "percent_of_modes": [13, 23, 18, 20, 0, 0, 0, 9, 1, 6, 7], "percent_imaginary": 0.8}, "mean_frequency_cm-1": null, "zero_point_energy_meV_per_atom": null, "vibrational_entropy_J_per_K_mol_atoms": null, "isochoric_heat_capacity_J_per_K_mol_atoms": null}, "structure": {"cell": {"a": 5.878, "c": 5.637}, "sites": [["Hf", "1a", 0, 0, 0], ["Mo", "2d", "1/3", "2/3", 0.3065], ["O", "2d", "1/3", "2/3", 0.6082], ["O", "6i", 0.1669, 0.8331, 0.2066]], "relaxed_in": "r²SCAN+rVV10", "starting_structure": "a calculated one from the Open Quantum Materials Database"}, "ground_state": {"method": "r²SCAN+rVV10", "program": "our DFT code", "energy_above_hull_meV_per_atom": 27, "magnetic_order": "none"}, "notes_on_the_results": {"notes": ["For the interpolation, each force constant, apart from the dipoles' part, which is summed by Ewald's method, is shared among its pair's periodic images, with weights that fall as the seventh power of their distance, and the shares are then adjusted to meet Born and Huang's conditions of rotational invariance and zero stress. That leaves the modes at the superlattice's own wavevectors as they were calculated.", "There are imaginary modes at 1 of the 4 wavevectors that were calculated. The lowest calculated mode is 20i cm⁻¹ at L. It has 42% of its kinetic energy on Hf, 41% on O and 16% on Mo. O moves furthest. So the crystal would probably distort at 0 K, unless zero-point motion prevents it. Heat can make such a structure stable, which harmonic phonons can't show. The interpolation between the waves goes down to 35i cm⁻¹, which may be its own error.", "The optical frequencies at Γ are without the shift of the longitudinal modes, which takes none above the highest.", "The sums over the modes don't count as values, since they need every mode to be real. With every imaginary mode, which is 0.8% of all, taken as a real one of the same size, the sums over the zone give a mean frequency of 379 cm⁻¹, a zero-point energy of 70.4 meV per atom, and at 298 K an entropy of 23.5 and a heat capacity of 18.6 J/(K·mol of atoms). The lowest gap in the spectrum runs from 246 to 254 cm⁻¹.", "The dispersion's lines are in the reciprocal axes of the conventional cell, and run from Γ up to the wave that doubles the primitive cell. A point with * is interpolated, which is least sure for the lowest branches, and can make a real mode imaginary, or an imaginary one real. At ζ = 0 the longitudinal modes have their shift for that direction. Here the interpolation may well make the lowest modes too soft.", "The remaining notes are on the crystal's structure and ground state.", "The crystal lies 27 meV per atom above another structure of this formula, one from the Materials Project in space group C2/c."]}, "run_times": {"this_property": ["Our DFT code, r²SCAN+rVV10 single point, 11 runs (11 atoms, 4×4×4 k-mesh): 11 to 18 s each on 4 vCPUs (AMD EPYC), summing to 2.5 min.", "Our DFT code, r²SCAN+rVV10 single point, 27 runs (22 atoms, 32 k-points): 8 to 12 s each on 16 vCPUs, summing to 4.5 min.", "Our DFT code, r²SCAN DFPT permittivity and Born charges with their ground state (11 atoms, 4×4×4 k-mesh, further k-points of its own for the field's response): 9 s on 16 vCPUs (AMD EPYC).", "phonopy, phonon spectrum and thermal properties from given force constants (11 atoms): 7 s on 4 vCPUs (Intel Xeon).", "phonopy, phonon spectrum and thermal properties from given force constants (11 atoms): 12 s on 1 vCPU (Intel Xeon).", "phonopy, phonon density of states from given force constants (11 atoms): 4 s on 1 vCPU (Intel Xeon).", "phonopy, phonon dispersion from given force constants (11 atoms): 1 s on 1 vCPU (Intel Xeon).", "Together these used 86 vCPU-minutes."]}}